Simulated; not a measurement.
{"film": "amorphous La₂Hf₂O₇", "gas": "NH₃", "bond": "Hf–O", "reaction": "Hf–O + NH₃ → Hf–NH₂ + H–O", "method": "Plane-wave PAW DFT in VASP 6.6.1, at Γ, in fixed periodic cells with one molecule and no spin. The learned potential PET-MAD, with D3(BJ), proposed paths from each bond's roomiest sides, chose the bonds that DFT repeats, and chose the optimiser's steps. r²SCAN+rVV10 converged every minimum and saddle on its own forces at 400 eV, and relaxed down both sides of each saddle. Vibrations, and the energies that an outcome or a doubt quotes, are also at those settings. The other energies are single points at those structures, at 600 eV and with harder PAW datasets for most non-metals, in r²SCAN+rVV10, r²SCAN, rev-vdW-DF2 and PBE0-D3(BJ), of which the last three may prefer other structures. The top and the products were also tried as a triplet and with opposed spins, in r²SCAN+rVV10.", "cells": "The film is modelled by 6 periodic cells, with no surface, which were chosen from 8 for a low energy and a wide gap. First the learned potential PET-MAD-S 1.6 quenched them from the melt at a median of about 80 K/ps, with springs to keep hot anions from pairing. r²SCAN, in an earlier build of our DFT code, then aged each by keeping whichever of over 100 local disturbances lowered it, and r²SCAN+rVV10 relaxed it to zero stress. This record uses 2 of them, with their atoms relaxed again in VASP.", "atoms_in_a_cell": {"Hf": 20, "La": 20, "O": 70}, "check_against_measurements": "These reactions missed our check against the literature, which is thin, and covers only H₂O and H₂ at Si–O, Ge–O, Si–Si and Si–N. With zero-point energies, r²SCAN+rVV10's lowest energies of reaction were 0.5 to 1.6 eV under four measured enthalpies, in silica, a sodium silicate and amorphous silicon, with one sign right. That mean error of 1.1 eV, or 530% of their size, misses both our first mark of 35% and the looser 0.3 eV that replaced it. Looking afterwards, we found each measured value between our lowest and typical ones, so these quickly made cells' most strained bonds are probably weaker than those that such measurements see. Only two of three measured orders were right, as H₂ came out harder to free from silicon than from its nitride. Two barriers met their mark of 25% on average, which says little: H₂'s release from silicon was 36% too high, and SiO₂'s typical barrier for H₂O matched a value that a model only extrapolates from the growth of cracks.", "known_errors": "In 14 such reactions of small molecules, all four functionals put the top too low against CCSD(T), by 0.16 to 0.23 eV on average (12 to 18%). So their agreement doesn't bound the error, and a rate may be 10³ to 10⁴ times too high at 25 °C, though tunnelling would raise the true one. Their energies of reaction were 0.03 to 0.05 eV off (4 to 8%). At 26 bonds in films, none of them a sulphide or selenide, our second DFT code agreed in r²SCAN+rVV10 to about 0.01 eV (1 to 2%). So did a 2×2×2 mesh, but for In₂O₃ and silicon's Si–Si, where it was 0.05 to 0.08 eV higher (3 to 13%). The search can miss the molecule's lowest pose near a bond, which leaves a barrier too low. The rest is by the learned potential. In a cell twice as wide, tops moved by 0.05 eV on average (3%) and products by 0.08 eV (13%), mostly down. The choice of random bonds leaves a typical value unsure by about 0.2 eV (11% of a top, and 27% of an energy of reaction), and a lowest value depends on these cells' few most strained bonds. The search is less sure in a film with a metal. In three of six such cases, twice the effort found a top or products 0.3 to 0.4 eV lower (about half the lowest values' mean size). It moved medians by up to 0.4 eV (45% of their mean size) for H₂O, and by up to 1.9 eV (160%) for HBr in Al₂O₃, so a large molecule's typical values in a dense film mean little.", "definitions": "The molecule H–Y splits across one of the film's bonds M–X, to give M–Y and X–H. Here M is Hf, X is O, and Y is the molecule's N. At a metal, Y usually ends among several cations, of which M is only one and needn't be the nearest, so a film's different bonds can give much the same products. Energies over the free gas include the strain of making room in a cell of fixed volume, which a surface would spare, and which can outweigh the bonds' own energies in a dense film or for a large molecule. The molecule reacts alone, inside the film. A second molecule, a surface, a charge or a radical can lower the barrier greatly. Other reactions, as where H goes to an atom that isn't bonded to M, weren't searched, and may be easier or end lower. These products too may lie lower once they have moved further apart. The top is the path's highest saddle, and the barrier counts from the lowest minimum found before it, which is usually the intact molecule near the bond or bound to M. Its way through the film to that minimum isn't included, and may be the slower step. The potential also proposed other forms of the molecule and of the products near the path's two ends, and the ways between those and the path weren't followed. The energy of reaction is that of the products' lowest form found. Where the film relaxed lower once the gas was taken away, energies count from that. Rates are for one bond, by harmonic transition-state theory, with no tunnelling or back reaction. Only the molecule, M, X and X's own H vibrate, none more softly than 60 cm⁻¹. A prefactor goes with the barrier as given, and so holds the zero-point term. The rate at 1 bar is the rate once there times the chance that a molecule is there, in equilibrium with an ideal gas, and free energies have each gas at 1 bar. The film needn't last at these temperatures.", "search": "The cells have 239 such bonds. The potential searched 16 at random, and 16 more whose tops or products were their cell's lowest in a quicker look at the rest. At the random ones it found a saddle at 12, no path at 2 and products that didn't last at 2. Those counts aren't DFT's.", "summary_eV": {"the lowest top over the free gas": {"note": "None is given, as at a bond that DFT didn't try or didn't finish the potential puts the path 0.4 eV or more under DFT's lowest."}, "the barrier at the bond with the lowest top": {"note": "None is given, as at a bond that DFT didn't try or didn't finish the potential puts the path 0.4 eV or more under DFT's lowest."}, "the lowest energy of reaction": {"note": "None is given, as at a bond that DFT didn't try or didn't finish the potential puts the products 0.6 eV or more under DFT's lowest."}, "a typical top over the free gas": {"r²SCAN+rVV10": 2.18, "r²SCAN": 2.53, "rev-vdW-DF2": 2.29, "PBE0-D3(BJ)": 2.15, "note": "It's over 1 bond. M and X stay bonded."}, "a typical barrier": {"note": "None is given at a metal, where it would mostly measure dragging a bound molecule from another cation to a crowded bond."}, "a typical energy of reaction": {"r²SCAN+rVV10": 1.77, "r²SCAN": 2.11, "rev-vdW-DF2": 1.91, "PBE0-D3(BJ)": 1.67, "note": "It's over 1 bond. M and X stay bonded."}}, "methods_agree_on": {"the sign of a typical energy of reaction": true, "the order of the bonds' tops": true, "the order of their energies of reaction": true}, "bonds": [{"cell": 1, "atoms_M_and_X": [7, 43], "chosen_for": "being typical", "outcome": "The path has one saddle. The barrier counts from another minimum of the molecule's, which lies 0.32 eV under the path's start. That one's relaxation stopped short of convergence, with a largest force of 0.06 eV/Å. The molecule rests on another atom than M, and the barrier includes its move from there, where it may split more easily. M and X stay bonded in the products.", "over_the_free_gas_and_the_bare_film_eV": {"before the top": {"r²SCAN+rVV10": 0.74, "r²SCAN": 1.07, "rev-vdW-DF2": 0.93, "PBE0-D3(BJ)": 0.58}, "top": {"r²SCAN+rVV10": 2.18, "r²SCAN": 2.53, "rev-vdW-DF2": 2.29, "PBE0-D3(BJ)": 2.15}, "products": {"r²SCAN+rVV10": 1.77, "r²SCAN": 2.11, "rev-vdW-DF2": 1.91, "PBE0-D3(BJ)": 1.67}}, "barrier_eV": {"r²SCAN+rVV10": 1.45, "r²SCAN": 1.46, "rev-vdW-DF2": 1.37, "PBE0-D3(BJ)": 1.57}, "r²SCAN+rVV10": {"zero-point_energies_to_add_eV": {"before the top": 0.14, "top": 0.0, "products": 0.11}, "top's_imaginary_wavenumber_with_the_rest_of_the_film_held_per_cm": 931, "bare_film": {"M's_neighbours_Å": "O 1.99, O 2.02, O 2.11, O 2.11, O 2.16, O 2.16", "X's_neighbours_Å": "Hf 2.01, Hf 2.02, La 2.36", "angles_at_X_from_M_degrees": [104, 138], "distances_Å": {"M–X": 2.02}, "Bader_charges": {"M": 2.62, "X": -1.32}, "gap_at_Γ_eV": {"r²SCAN+rVV10": 4.2, "PBE0-D3(BJ)": 5.87}}, "before the top": {"distances_Å": {"M–X": 2.03, "M–Y": 3.35, "Y–H": 1.02, "X–H": 3.64}, "Bader_charges": {"M": 2.6, "X": -1.32, "Y": -1.41, "H": 0.41}, "Y's_neighbours_Å": "H 1.02, H 1.04, H 1.05, La 2.55, La 2.61", "other_bonds_changed": {"made": {"La–N(Y)": 2}, "parted": {"La–O": 1}}, "gap_at_Γ_eV": {"r²SCAN+rVV10": 4.05, "PBE0-D3(BJ)": 5.88}}, "top": {"distances_Å": {"M–X": 2.13, "M–Y": 2.31, "Y–H": 1.42, "X–H": 1.16}, "Bader_charges": {"M": 2.61, "X": -1.34, "Y": -1.37, "H": 0.54}, "other_bonds_changed": {"made": {"La–N(Y)": 1}, "parted": {"La–O": 1}}, "gap_at_Γ_eV": {"r²SCAN+rVV10": 3.82, "PBE0-D3(BJ)": 5.71}}, "products": {"distances_Å": {"M–X": 2.15, "M–Y": 2.26, "Y–H": 2.35, "X–H": 1.01}, "Bader_charges": {"M": 2.6, "X": -1.37, "Y": -1.39, "H": 0.64}, "Y's_neighbours_Å": "H 1.02, H 1.03, Hf 2.26, La 2.60, La 3.01", "other_bonds_changed": {"made": {"La–N(Y)": 1}, "parted": {"La–O": 1}}, "gap_at_Γ_eV": {"r²SCAN+rVV10": 3.98, "PBE0-D3(BJ)": 5.6}}, "atoms_about_M_at_the_top_Å": "Hf(M) 0.00 0.00 0.00; O 0.87 -0.41 1.79; O 0.19 -1.97 -0.55; H(H) -0.66 1.84 0.75; O 2.05 0.27 -0.46; O(X) 0.07 2.13 -0.11; O 0.03 0.19 -2.17; O -2.16 -0.06 -0.52; N(Y) -1.37 0.95 1.60; H -0.73 1.20 2.35; H -2.12 1.65 1.60; La 2.49 2.57 0.27; Hf -0.61 3.62 -1.41; O -0.14 2.85 2.76; O -2.29 3.43 0.38; O -1.54 -0.41 3.99; La -3.44 -0.54 2.59; O 0.00 4.85 0.22; Hf -1.11 4.39 1.82", "rates": {"25 °C": {"log10_prefactor_per_s": 15.1, "log10_rate_once_there_per_s": -9.4, "log10_rate_at_1_bar_per_s": -32.2, "its_range_over_the_methods": [-38.0, -31.6], "free_energy_of_reaction_eV": 2.35}, "400 °C": {"log10_prefactor_per_s": 14.1, "log10_rate_once_there_per_s": 3.2, "log10_rate_at_1_bar_per_s": -11.9, "its_range_over_the_methods": [-14.5, -11.6], "free_energy_of_reaction_eV": 3.02}, "900 °C": {"log10_prefactor_per_s": 13.8, "log10_rate_once_there_per_s": 7.6, "log10_rate_at_1_bar_per_s": -4.8, "its_range_over_the_methods": [-6.3, -4.6], "free_energy_of_reaction_eV": 3.86}}}}, {"cell": 1, "atoms_M_and_X": [10, 76], "chosen_for": "being typical", "no_result": "r²SCAN+rVV10 gave no result here. The search hadn't ended after 30 DFT calculations."}, {"cell": 1, "atoms_M_and_X": [12, 44], "chosen_for": "being typical", "no_result": "r²SCAN+rVV10 gave no result here. The search hadn't ended after 35 DFT calculations."}, {"cell": 1, "atoms_M_and_X": [16, 68], "chosen_for": "being typical", "no_result": "r²SCAN+rVV10 gave no result here. The search hadn't ended after 26 DFT calculations."}, {"cell": 1, "atoms_M_and_X": [17, 42], "chosen_for": "low products", "outcome": "The path has one saddle. M and X stay bonded in the products.", "over_the_free_gas_and_the_bare_film_eV": {"top": {"r²SCAN+rVV10": 0.88, "r²SCAN": 1.22, "rev-vdW-DF2": 1.07, "PBE0-D3(BJ)": 0.82}, "products": {"r²SCAN+rVV10": -0.03, "r²SCAN": 0.31, "rev-vdW-DF2": 0.23, "PBE0-D3(BJ)": -0.12}}, "r²SCAN+rVV10": {"zero-point_energies_to_add_eV": {"top": 0.0, "products": 0.07}, "top's_imaginary_wavenumber_with_the_rest_of_the_film_held_per_cm": 616, "bare_film": {"M's_neighbours_Å": "O 1.99, O 2.02, O 2.03, O 2.04, O 2.13", "X's_neighbours_Å": "Hf 1.99, Hf 2.31, La 2.55, La 2.85", "angles_at_X_from_M_degrees": [95, 124, 127], "distances_Å": {"M–X": 1.99}, "Bader_charges": {"M": 2.53, "X": -1.37}, "gap_at_Γ_eV": {"r²SCAN+rVV10": 4.2, "PBE0-D3(BJ)": 5.87}}, "top": {"distances_Å": {"M–X": 2.12, "M–Y": 2.44, "Y–H": 1.3, "X–H": 1.16}, "Bader_charges": {"M": 2.54, "X": -1.35, "Y": -1.48, "H": 0.54}, "other_bonds_changed": {"made": {"Hf–N(Y)": 1, "La–O(X)": 1}, "parted": {"Hf–O(X)": 1, "La–O": 1}}, "gap_at_Γ_eV": {"r²SCAN+rVV10": 4.14, "PBE0-D3(BJ)": 6.0}}, "products": {"distances_Å": {"M–X": 2.17, "M–Y": 2.2, "Y–H": 3.55, "X–H": 1.04}, "Bader_charges": {"M": 2.57, "X": -1.38, "Y": -1.44, "H": 0.62}, "Y's_neighbours_Å": "H 1.02, H 1.03, Hf 2.20, Hf 2.27, La 3.03", "other_bonds_changed": {"made": {"Hf–N(Y)": 1, "La–O(X)": 1}, "parted": {"Hf–O(X)": 1}}, "gap_at_Γ_eV": {"r²SCAN+rVV10": 4.08, "PBE0-D3(BJ)": 5.96}}, "atoms_about_M_at_the_top_Å": "Hf(M) 0.00 0.00 0.00; O -0.91 0.17 1.72; O 1.15 1.67 -0.20; H(H) 1.66 -1.22 -0.23; O -0.49 0.72 -1.92; O(X) 1.62 -1.02 0.91; O -1.54 -1.32 -0.61; H 0.86 -0.64 -2.06; N(Y) 1.40 -1.32 -1.51; H 1.02 -2.24 -1.75; O 1.49 0.93 2.92; La 3.38 1.26 0.77; O 0.34 -3.69 -0.22; La 0.86 -1.45 3.31; O 2.23 0.95 -2.84; Hf 3.36 -0.86 -2.54; La 2.66 -3.38 0.45; O 2.19 -1.73 -4.04; O 4.12 -2.42 -1.47", "rates": {"25 °C": {"free_energy_of_reaction_eV": 0.51}, "400 °C": {"free_energy_of_reaction_eV": 1.16}, "900 °C": {"free_energy_of_reaction_eV": 1.99}}}, "doubts": ["Some of these results are doubtful; see the notes after them."], "notes_on_the_results": {"doubts": ["The path's stretches weren't all joined by saddles' own descents, so it may have a further hump."]}}, {"cell": 2, "atoms_M_and_X": [6, 103], "chosen_for": "a low top", "no_result": "r²SCAN+rVV10 gave no result here. The search hadn't ended after 36 DFT calculations."}, {"cell": 2, "atoms_M_and_X": [7, 41], "chosen_for": "being typical", "no_result": "r²SCAN+rVV10 gave no result here. The search hadn't ended after 29 DFT calculations."}, {"cell": 2, "atoms_M_and_X": [7, 80], "chosen_for": "a low top", "outcome": "The path has one saddle. M and X stay bonded in the products.", "over_the_free_gas_and_the_bare_film_eV": {"top": {"r²SCAN+rVV10": 0.68, "r²SCAN": 1.02, "rev-vdW-DF2": 0.87, "PBE0-D3(BJ)": 0.6}, "products": {"r²SCAN+rVV10": 0.31, "r²SCAN": 0.66, "rev-vdW-DF2": 0.52, "PBE0-D3(BJ)": 0.24}}, "r²SCAN+rVV10": {"zero-point_energies_to_add_eV": {"top": -0.01, "products": 0.11}, "top's_imaginary_wavenumber_with_the_rest_of_the_film_held_per_cm": 253, "bare_film": {"M's_neighbours_Å": "O 2.03, O 2.05, O 2.07, O 2.10, O 2.12, O 2.22", "X's_neighbours_Å": "Hf 2.03, La 2.48, La 2.52, La 2.96", "angles_at_X_from_M_degrees": [87, 95, 96], "distances_Å": {"M–X": 2.03}, "Bader_charges": {"M": 2.57, "X": -1.36}, "gap_at_Γ_eV": {"r²SCAN+rVV10": 4.23, "PBE0-D3(BJ)": 6.05}}, "top": {"distances_Å": {"M–X": 2.28, "M–Y": 2.72, "Y–H": 1.38, "X–H": 1.09}, "Bader_charges": {"M": 2.59, "X": -1.37, "Y": -1.44, "H": 0.58}, "other_bonds_changed": {"made": {"Hf–O(X)": 1, "La–N(Y)": 2}}, "gap_at_Γ_eV": {"r²SCAN+rVV10": 4.21, "PBE0-D3(BJ)": 6.05}}, "products": {"distances_Å": {"M–X": 2.41, "M–Y": 2.26, "Y–H": 2.35, "X–H": 0.97}, "Bader_charges": {"M": 2.6, "X": -1.29, "Y": -1.38, "H": 0.57}, "Y's_neighbours_Å": "H 1.02, H 1.02, Hf 2.26, La 2.63, La 2.77", "other_bonds_changed": {"made": {"Hf–O(X)": 1, "La–N(Y)": 2}, "parted": {"La–O(X)": 1, "La–O": 1}}, "gap_at_Γ_eV": {"r²SCAN+rVV10": 4.18, "PBE0-D3(BJ)": 6.05}}, "atoms_about_M_at_the_top_Å": "Hf(M) 0.00 0.00 0.00; O 1.16 -1.17 1.14; O 1.68 1.02 -0.42; O -1.61 1.21 -0.56; O 0.22 -0.53 -2.06; O -0.33 1.32 1.81; O(X) -1.19 -1.86 -0.58; H(H) -1.56 -1.76 0.44; N(Y) -1.97 -1.04 1.55; H -1.57 -1.18 2.49; La -2.98 -0.53 -1.68; Hf -0.02 -2.76 -2.17; H -2.86 -1.55 1.61; La -2.98 1.33 1.62; La 0.20 -3.03 2.05; O 0.33 -4.06 -0.53; O -1.43 -1.74 -3.55; O -1.29 -2.26 3.91", "rates": {"25 °C": {"free_energy_of_reaction_eV": 0.89}, "400 °C": {"free_energy_of_reaction_eV": 1.54}, "900 °C": {"free_energy_of_reaction_eV": 2.35}}}, "doubts": ["Some of these results are doubtful; see the notes after them."], "notes_on_the_results": {"doubts": ["The path's stretches weren't all joined by saddles' own descents, so it may have a further hump."]}}, {"cell": 2, "atoms_M_and_X": [17, 86], "chosen_for": "a low top and low products", "no_result": "r²SCAN+rVV10 gave no result here. The products didn't come to rest."}], "run_times": ["a relaxation of the film alone, in VASP, with no result: 7,528 s on 16 vCPUs (Intel Xeon).", "r²SCAN+rVV10 relaxation of the film alone, in VASP, 2 runs (110 atoms): 914 to 8,326 s each on 16 vCPUs (AMD EPYC).", "a search for the reaction's paths with the learned potential PET-MAD and D3(BJ), 2 runs (114 atoms): 4,513 to 7,022 s each on 8 vCPUs (AMD EPYC, Intel Xeon).", "r²SCAN+rVV10 search for the saddle and its two sides, in VASP, with the learned potential PET-MAD choosing the steps, 9 runs (114 atoms): 12,355 to 30,346 s each on 16 vCPUs (AMD EPYC, Intel Xeon).", "r²SCAN+rVV10 relaxation of the products, in VASP, with the learned potential PET-MAD choosing the steps, 9 runs (114 atoms): 994 to 23,112 s each on 16 vCPUs (AMD EPYC, Intel Xeon).", "single points in r²SCAN+rVV10, then rev-vdW-DF2, then r²SCAN, then PBE0-D3(BJ), in VASP, 10 runs (4 to 114 atoms): 165 to 21,725 s each on 16 vCPUs (AMD EPYC, Intel Xeon).", "r²SCAN+rVV10 vibrations of the reacting atoms, by finite differences, in VASP, 10 runs (110 to 114 atoms): 2,601 to 22,495 s each on 16 vCPUs (AMD EPYC, Intel Xeon).", "single points with other spins, in VASP, with no result as it passed its time limit, 2 runs: 10,804 s each on 16 vCPUs (AMD EPYC, Intel Xeon).", "r²SCAN+rVV10 single points with no spin, opposed spins and as a triplet, in VASP, 2 runs (114 atoms): 6,420 to 9,484 s each on 32 vCPUs (AMD EPYC, Intel Xeon).", "r²SCAN+rVV10 single points with no spin, opposed spins and as a triplet, in VASP, 4 runs (114 atoms): 5,924 to 8,952 s each on 16 vCPUs (AMD EPYC).", "r²SCAN+rVV10 relaxation of the film once the gas is taken out, in VASP, with the learned potential PET-MAD choosing the steps, 3 runs (110 atoms): 15,946 to 18,533 s each on 16 vCPUs (AMD EPYC, Intel Xeon).", "r²SCAN+rVV10 relaxation of the intact molecule, in VASP, with the learned potential PET-MAD choosing the steps (114 atoms): 2,626 s on 32 vCPUs (AMD EPYC).", "r²SCAN+rVV10 relaxation and vibrations of the free gas, in VASP (4 atoms): 650 s on 16 vCPUs (Intel Xeon)."]}